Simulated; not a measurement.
{"formula": "CrNi6Cu", "space_group": "P4/mmm", "property": "plasma frequency and Fermi velocity", "method": {"name": "r²SCAN", "program": "The DFT code and BoltzTraP2 26.3.1", "known_error": "In our tests on 28 metals, its plasma frequencies missed the measured ones by 13% in the median and were mostly too high, most of all in the magnets Fe and FeSn, at 1.7 and 2.6 times the measured."}, "notes": ["BoltzTraP2 interpolated the bands from 525 irreducible k-points. The sums over the Fermi surface are at 300 K, without spin–orbit coupling. The plasma frequency is Drude's, unscreened. All electrons are taken to have one mean free path λ, which isn't calculated. Correlations that make electrons heavier are left out.", "These are the figures of the magnetic order that is given, and can change much with that order.", "The remaining notes are on the crystal's structure and ground state.", "r²SCAN puts the magnetic metals Cr, Fe and Co too low in energy beside many of their compounds, so one that has been made can seem unstable, most of all where that element is among its competing phases.", "r²SCAN can give a metal moments that are too large, or that the real one lacks, and can choose the wrong order."], "values": {"plasma_frequency_eV": 3.8, "rms_fermi_velocity_1e5_m_per_s": 2.59, "resistivity_times_mean_free_path_1e-16_ohm_m2": 11.5, "lowest_plasma_frequency_eV": 2.53, "highest_plasma_frequency_eV": 4.29, "resistivity_times_mean_free_path_along_best_axis_1e-16_ohm_m2": 9.3, "resistivity_times_mean_free_path_along_worst_axis_1e-16_ohm_m2": 22.1, "spin_polarisation_of_current_percent": 14}, "structure": {"cell": {"a": 3.513, "c": 7.011}, "sites": [["Cr", "1a", 0, 0, 0], ["Ni", "1c", 0.5, 0.5, 0], ["Ni", "1d", 0.5, 0.5, 0.5], ["Ni", "4i", 0, 0.5, 0.2509], ["Cu", "1b", 0, 0, 0.5]], "relaxed_in": "r²SCAN", "starting_structure": "a calculated one from the Alexandria database"}, "ground_state": {"method": "r²SCAN", "program": "dft", "energy_above_hull_meV_per_atom": 31, "magnetic_order": "ferrimagnetic"}, "notes_on_the_results": {"notes": ["The plasma frequency is 4.29 eV in the ab plane and 2.53 along c, with a root mean square of 3.80.", "The resistivity times λ is 9.30 × 10⁻¹⁶ Ω m² in the ab plane and 22.1 along c, with a harmonic mean of 11.5.", "The mean plasma frequency is 2.86 eV for the spin of the positive moments and 2.50 eV for the spin of the negative moments, which add in squares. In these sums the two spins have 0.11 and 0.78 states per eV and atom, with root-mean-square velocities of 5.59 and 1.82 × 10⁵ m/s. With one relaxation time, the current's spin polarisation is 14%, in favour of the spin of the positive moments."]}, "run_times": {"this_property": ["r²SCAN single point with band energies, 6 runs (8 atoms, 1,024 k-points, spin-polarised): from 13 s (bands at 105 k-points) to 28 s (bands at 320 k-points) on 16 vCPUs (AMD EPYC), summing to 2.0 min.", "BoltzTraP2, band interpolation and Boltzmann transport, 3 runs (8 atoms, 18 bands): from 9 s (105 irreducible k-points) to 12 s (525 irreducible k-points) on 4 vCPUs (AMD EPYC), summing to 30 s.", "Together these used 35 vCPU-minutes."]}}